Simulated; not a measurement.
{"formula": "Sr2Pt4InAs3", "space_group": "P-4m2", "property": "Bader charges", "method": {"name": "r²SCAN, with Bader's analysis of the density", "program": "our DFT code", "known_error": "In our tests on over 100 crystals, our DFT code's and VASP's mean charges of an element differed by 0.01 e in the median, and by about 0.3 e at most, in perchlorates, where our DFT code's match a calculation with all the electrons."}, "notes": ["Sites are numbered by element in the order of the structure's list, and are given only where an element's atoms differ by 0.05 e or more.", "A Bader charge is not an oxidation state: in a salt it's usually smaller, and in an alloy it also counts how the atoms share the space.", "Our own script averages the atoms' charges, and gives any maximum of the density on a bond between two like atoms of a non-metal or metalloid to those atoms.", "Electrons between the atoms, as in an electride, count as an atom's unless the density has a maximum there.", "The values leave out spin–orbit coupling."], "structure": {"cell": {"a": 4.451, "c": 10.433}, "sites": [["Sr", "2g", 0, 0.5, 0.2406], ["Pt", "1a", 0, 0, 0], ["Pt", "1b", 0.5, 0.5, 0], ["Pt", "2g", 0, 0.5, 0.64], ["In", "1c", 0.5, 0.5, 0.5], ["As", "1d", 0, 0, 0.5], ["As", "2g", 0, 0.5, 0.8768]], "relaxed_in": "r²SCAN", "starting_structure": "a calculated one from the Alexandria database"}, "values": {"mean_charges_e": {"Sr": 1.44, "Pt": -0.82, "In": 0.63, "As": -0.08}, "charges_of_unlike_sites_e": {"Pt1": -0.59, "Pt2": -0.6, "Pt3": -1.04, "As1": -0.19, "As2": -0.02}, "mean_basin_volumes_Å3": {"Sr": 18.0, "Pt": 23.8, "In": 18.4, "As": 19.1}}, "ground_state": {"method": "r²SCAN", "program": "our DFT code", "energy_above_hull_meV_per_atom": 131, "magnetic_order": "none"}, "run_times": {"this_property": ["Our DFT code, r²SCAN single point with Bader charges (10 atoms, 432 k-points): 65 s on 4 vCPUs (Intel Xeon)."]}}